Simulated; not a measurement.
{"formula": "Mg2Rh2Al", "space_group": "P4/mbm", "property": "relaxed structure and formation energy", "method": {"name": "r²SCAN", "program": "dft", "known_error": "On alloys and other crystals with few anions or none in our tests, it missed measured formation enthalpies by 0.05 eV per atom and volumes by 1.5% on average. Its competing phases and elements may have used any of our builds. Put on one zero, their energies agreed within 0.13 meV per atom in nine of ten, but about one magnetic run in fifty ended in another state."}, "notes": ["A learned potential took the relaxation's first steps, and DFT finished it. No distortion of lower symmetry was looked for, except any that an order of spins or orbitals brings, so the crystal may be unstable against one.", "The hull is built from a list of measured and predicted phases of these elements, in the same method. Most of those were relaxed by a learned potential and then loosely by DFT, which in a few left the potential's cell as it was.", "In our tests the cohesive energies of 22 transition metals missed by 0.4 eV per atom on average, and a compound carries its elements' errors in proportion.", "The states at the Fermi level are averaged over about 0.1 eV.", "The formation energy is relative to hcp Mg, fcc Rh and fcc Al.", "Our list of phases has no other structure of this formula, so none was compared."], "structure": {"cell": {"a": 6.301, "c": 4.121}, "sites": [["Mg", "4g", 0.1639, 0.6639, 0], ["Rh", "4h", 0.3558, 0.8558, 0.5], ["Al", "2b", 0, 0, 0.5]], "relaxed_in": "r²SCAN", "before_relaxation": {"source": "a calculated one from the Alexandria database", "space_group": "P4/mbm", "cell": {"a": 6.36, "c": 4.131}, "sites": [["Mg", "4g", 0.1627, 0.6627, 0], ["Rh", "4h", 0.3547, 0.8547, 0.5], ["Al", "2b", 0, 0, 0.5]]}}, "values": {"formation_energy_eV_per_atom": -0.65, "energy_above_hull_meV_per_atom": 94, "cohesive_energy_eV_per_atom": 4.23, "band_gap_eV": 0.0, "states_at_fermi_level_per_eV_per_atom": 0.23, "unenhanced_sommerfeld_coefficient_mJ_per_K2_per_mol_of_atoms": 0.55, "density_g_per_cm3": 5.71, "volume_Å3_per_atom": 16.36, "magnetic_order": "none", "dimensions_of_bonding": 3, "is_polar": false, "nearest_neighbours_Å": {"Rh–Al": 2.42, "Mg–Rh": 2.68}, "neighbours": {"Mg": "6 Rh (2 at 2.68 and 4 at 2.83 Å), 5 Mg (1 at 2.92 and 4 at 3.33 Å) and 4 Al at 3.13 Å", "Rh": "2 Al at 2.42 Å, 1 Rh at 2.57 Å and 6 Mg (2 at 2.68 and 4 at 2.83 Å)", "Al": "4 Rh at 2.42 Å and 8 Mg at 3.13 Å [distorted cuboctahedron]"}, "lowest_mixture_of_other_formulas": [{"formula": "MgRh4Al3", "space_group": "P4/mmm", "share_of_atoms": 0.533, "formation_energy_eV_per_atom": -1.063, "structure_is_from": "Alexandria"}, {"formula": "Mg2Rh", "space_group": "I4/mmm", "share_of_atoms": 0.353, "formation_energy_eV_per_atom": -0.429, "structure_is_from": "the Materials Project"}, {"formula": "Mg44Rh7", "space_group": "F-43m", "share_of_atoms": 0.113, "formation_energy_eV_per_atom": -0.228, "structure_is_from": "the Materials Project"}], "energy_above_that_mixture_meV_per_atom": 94}, "notes_on_the_results": {"notes": ["No lower state came from starting with parallel spins."]}, "run_times": {"relaxation_and_ground_state": ["The learned potential PET-MAD, first guess at the structure, which DFT may not use (10 atoms): 13 s on 4 vCPUs (AMD EPYC).", "r²SCAN single point, 5 runs (10 atoms): from 6 s (192 k-points, light settings) to 15 s (192 k-points, spin-polarised, light settings) on 4 vCPUs, summing to 49 s.", "r²SCAN relaxation (10 atoms, 216 k-points, 6 steps): 10 s on 4 vCPUs (AMD EPYC).", "r²SCAN single point with band energies (10 atoms, 300 k-points, bands at 153 k-points): 9 s on 16 vCPUs (Intel Xeon).", "Together these used 7.2 vCPU-minutes."]}}